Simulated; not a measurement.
{"formula": "C6H16Cl6N4O4Re", "space_group": "P-1", "property": "band gap", "method": {"name": "HSE06, without phonons or spin–orbit coupling", "program": "dft", "known_error": "In our one test on a magnet of a 4d or 5d metal HSE06's gap was about 2 eV wider than the measured one, and in 44 magnetic insulators of 3d metals it missed by 0.7 eV on average."}, "notes": ["The least direct gap is taken within one spin.", "HSE06's band edges were sought on its k-mesh, at points where the ground state's bands lie at or near their edges, and where its own levels pointed to a narrower gap. So a place that symmetry doesn't fix is usually taken from those bands, and is only rough.", "Excitations within a partly filled d shell can absorb light far below this gap.", "Spin–orbit coupling, which is left out, may change this gap.", "Coordinates of k are in the reciprocal axes of the conventional cell.", "The remaining notes are on the crystal's structure and ground state.", "The magnetic orders were compared without spin–orbit coupling, which is strong on Re, and can change which is lowest.", "r²SCAN+rVV10 can choose the wrong magnetic order, or give one to a crystal that really has none."], "caution": "The crystal's structure or ground state is in some doubt; see the notes after the results.", "structure": {"cell": {"a": 7.846, "b": 7.964, "c": 8.155, "alpha": 108.5, "beta": 111.93, "gamma": 99.69}, "sites": [["N", "2i", 0.3157, 0.5976, 0.5468], ["N", "2i", 0.4639, 0.6712, 0.3907], ["H", "2i", 0.1409, 0.7762, 0.5265], ["H", "2i", 0.1716, 0.6028, 0.8796], ["H", "2i", 0.271, 0.4456, 0.8574], ["H", "2i", 0.2633, 0.1396, 0.792], ["H", "2i", 0.2879, 0.5593, 0.6475], ["H", "2i", 0.3265, 0.8651, 0.3181], ["H", "2i", 0.4453, 0.3135, 0.6721], ["H", "2i", 0.4749, 0.2753, 0.9407], ["Re", "1a", 0, 0, 0], ["C", "2i", 0.2466, 0.7261, 0.4893], ["C", "2i", 0.3391, 0.7717, 0.3897], ["C", "2i", 0.4485, 0.5643, 0.486], ["O", "2i", 0.2743, 0.5674, 0.8521], ["O", "2i", 0.3609, 0.2524, 0.8221], ["Cl", "2i", 0.0581, 0.0768, 0.3271], ["Cl", "2i", 0.066, 0.3189, 0.0551], ["Cl", "2i", 0.3293, 0.0292, 0.09]], "relaxed_in": "r²SCAN+rVV10", "starting_structure": "a measured one from the Crystallography Open Database"}, "values": {"band_gap_eV": 3.11, "gap_type": "between opposite spins", "valence_top_at": "near k = (−0.03, 0.3, 0.32)", "conduction_bottom_at": "zone-boundary point k = (0.5, 0.5, −0.5)", "least_direct_gap_eV": 3.5, "least_direct_gap_at": "zone-boundary point k = (0.5, 0.5, −0.5)", "band_gap_with_spin_orbit_eV": null}, "ground_state": {"method": "r²SCAN+rVV10", "program": "dft", "energy_above_hull_meV_per_atom": 139, "band_gap_eV": 2.02, "band_gap_with_spin_orbit_eV": 1.82, "magnetic_order": "ferromagnetic", "kind_of_order_is_decided_in_this_method": false}, "notes_on_the_results": {"notes": ["The valence top is in the majority spin, and the conduction bottom in the other.", "HSE06 with spin–orbit coupling isn't set up here for magnets. The change that the coupling makes in r²SCAN+rVV10 would leave a gap of 2.91 eV, but what it does to this partly filled shell there needn't hold in HSE06.", "The remaining notes are on the crystal's structure and ground state.", "The magnetic order is undecided, since the lowest states are too close to rank with confidence. The spins lie 7.8 Å or more apart and hardly couple, so they would be paramagnetic at all but the lowest temperatures.", "The gap depends on the order: in r²SCAN+rVV10 and on the same k-points, another state, with opposed spins and no net moment, has a gap that is 0.06 eV wider."]}, "run_times": {"this_property": ["HSE06 single point with band energies (37 atoms, 3×3×3 k-mesh, bands at 10 k-points, spin-polarised): 82 s on 32 vCPUs (Intel Xeon)."]}}